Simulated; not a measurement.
{"formula": "Cr3SnN", "space_group": "P-4m2", "property": "magnetic moments under pressure", "method": {"name": "r²SCAN, from cells of slightly less and more volume with the shape and atoms relaxed, at 0 K", "program": "dft", "known_error": "In our tests of r²SCAN on three strongly magnetic metals, the net moment's fall with pressure was within 12% of the measured one in two of them, but three times too small in YFe₂, and in 29 crystals whose d ln m/d ln V was 1 or more, another meta-GGA found no magnetic order in half, and typically differed by a factor of two in the rest."}, "notes": ["r²SCAN can give V, Cr or Mn moments that are too large, or that the real metal lacks, and may then make it far too soft. In one test, on ten metals in which a third or more of the atoms were of those elements and had at least 1 μB, three bulk moduli were 24 to 43% below the measured ones, and the rest within 18%.", "The values leave out spin–orbit coupling.", "The remaining notes are on the crystal's structure and ground state.", "A non-collinear magnetic order, of which none was calculated, may be lower.", "r²SCAN can give a metal moments that are too large, or that the real one lacks, and can choose the wrong order.", "r²SCAN's large moments on Cr made several metals' volumes over 5% too large in our tests.", "r²SCAN puts the magnetic metals Cr, Fe and Co too low in energy beside many of their compounds, so this crystal's energy above the hull may be too high."], "caution": "The crystal's structure or ground state is in some doubt; see the notes after the results.", "structure": {"cell": {"a": 4.145, "c": 4.035}, "sites": [["Cr", "1a", 0, 0, 0], ["Cr", "2g", 0, 0.5, 0.4602], ["Sn", "1b", 0.5, 0.5, 0], ["N", "1d", 0, 0, 0.5]], "relaxed_in": "r²SCAN", "starting_structure": "a calculated one from the Materials Project"}, "values": {"log_moment_slope_with_log_volume": 0.9, "hydrostatic_bulk_modulus_GPa": 115}, "ground_state": {"method": "r²SCAN", "program": "dft", "energy_above_hull_meV_per_atom": 103, "magnetic_order": "antiferromagnetic", "kind_of_order_is_decided_in_this_method": false}, "notes_on_the_results": {"notes": ["With 2% less and more volume (steps of 0.02 in ln V), and the shape and atoms relaxed, in the same magnetic order, the pressure changes by +2.37 and −2.21 GPa, which is a bulk modulus of 115 GPa. Each 1% of volume changes a by 0.36% and c by 0.28%.", "The integral of the spin density's size, which is 2.05 μB per atom, changes by −1.86% when squeezed and by +1.73% when stretched, so d ln m/d ln V is 0.90.", "The remaining notes are on the crystal's structure and ground state.", "The crystal's relaxation began in space group Pm-3m with 5 atoms in the primitive cell, and didn't keep that symmetry.", "The magnetic order is undecided, since the lowest states are too close to rank with confidence."]}, "run_times": {"this_property": ["r²SCAN relaxation in a fixed cell, 5 runs (10 atoms, 648 k-points, spin-polarised): from 15 s (1 step) to 22 s (2 steps) on 16 vCPUs (AMD EPYC), summing to 90 s."]}}